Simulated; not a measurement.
{"material": "amorphous SiO₂/largely crystalline HfO₂ with an oxide layer of 75% Sr and 25% B", "family": "dipole layers between amorphous silica and largely crystalline hafnia", "design": {"dopant": "B", "codopant": "Sr", "share": 75}, "added_cations_1e14_per_cm2": {"B": 1.81, "Sr": 5.44}, "method": "Learned potentials made this structure. NEP89 quenched the two films, and PET-MAD relaxed them, and then, with every mass set to 25 u, melted the middle of the stack at 5000 K, held it at 3200 K for 4.5 ps, cooled it to 1400 K in 9 ps and then to 100 K, and relaxed it. r²SCAN at 500 eV (PAW, Γ point, dipole correction) then relaxed it for up to 12 steps, towards 0.12 eV/Å. Atoms tagged 0 stayed where the potentials put them, and those tagged 2 moved as one body. The undoped stacks' and crystalline oxides' values were calculated beforehand in the DFT code, with the same PAW files. A threshold shift is the vacuum step of a blank, which is the same stack with a layer of HfO₂, less this stack's.", "check_against_measurements": "This method missed its check: for six elements, differences between mean shifts were 0.32 V off, where 0.25 was allowed and predicting no change gives 0.44. That supports a large change's direction, and not its size. The other quantities are unchecked. No measured shift was compared for B. Measured with Sr alone, in other stacks: the most negative of five caps of unknown dose (Kirsch et al., Applied Physics Letters, 2008), whose shifts were 0.25 to 0.6 V in size (Sivasubramani et al., VLSI Symposium 2007).", "limits": "There is no silicon channel, gate metal or fixed charge, and the layer was put at the interface by hand. The potentials have no explicit long-range electrostatics. PET-MAD's energies favour large dipoles more than r²SCAN's do, so it probably exaggerates differences between layers. The slab's free faces can set its gap. The melt's height is fixed by an assumed volume for each oxide, which the added thickness mostly repeats.", "note": "This is one small glass. Its step scatters from glass to glass by 0.6 to 1.2 V, depending on the layer, so only the mean of many is a prediction. A state's shares are as the DFT code divides it among the atoms, and another division would give other shares.", "zero_of_the_shifts": "The blank only adds HfO₂ to HfO₂, which should shift nothing, yet its vacuum step lies 0.26 ± 0.05 V from that of the stack with no layer, for an unknown cause. So the zero of these shifts is unsure by about that much, and those from the blank were mostly more negative than the measured ones.", "threshold_shift_of_all_cells_V": {"mean": -0.932, "standard_error": 0.089, "cells": 127, "mean_from_the_stack_with_no_layer": -0.661}, "r2SCAN": {"vacuum_step_hafnia_less_silica_eV": -2.26, "slab_gap_eV": 3.887, "highest_filled_state_shares": {"Si": 0.03, "O": 0.95, "Hf": 0.0, "B": 0.0, "Sr": 0.02}, "lowest_empty_state_shares": {"Si": 0.0, "O": 0.39, "Hf": 0.61, "B": 0.0, "Sr": 0.0}, "threshold_shift_V": 0.751, "largest_force_left_eV_per_angstrom": 0.12, "dopants": {"B": {"effective_coordination_number": 2.91, "oxygen_bond_angstrom": 1.379, "share_of_its_oxygens_on_Si": 0.17, "share_of_its_oxygens_on_Hf": 0.67}, "Sr": {"effective_coordination_number": 5.26, "oxygen_bond_angstrom": 2.534, "share_of_its_oxygens_on_Si": 0.67, "share_of_its_oxygens_on_Hf": 0.46}}, "Si_O_Si_bridges": 40, "oxygens_on_one_Si": 16, "O_O_bonds": 0}, "structure_from_the_learned_potentials": {"cell_angstrom": [10.5, 10.5, 29.0], "elements": "Si O O O O O O Si O Si O O Si O Si Si O O O O O O O Si O Si Si Si O Si O O Si O Si O O O Si Si O O O O O O Si Si O O O O O O Si Si O O O O O Si Si O O O O Si O Si O Si O Hf Hf O Hf Hf Hf O O Hf Hf O O Hf Hf O Hf O O O O O O O Hf O Hf Hf O O O Hf O O O O O O Hf O O Hf O O O Hf O O O Hf O O O Hf O Hf O O O O O O O Hf Hf O Hf Hf O O O O O O B O O Sr O B O Sr O Sr Sr Sr O O Sr", "tags": "00010101010100010110011010101001110000010110100111100011001011001011111012222121222122121121212221111221221122111111122222211221112121211221211111111111111111111", "positions_angstrom": [[4.192, 7.309, 6.296], [10.113, 2.678, 6.972], [5.676, 0.878, 5.174], [3.876, 1.536, 12.946], [7.445, 2.252, 6.68], [4.237, 6.383, 12.14], [2.158, 2.069, 6.451], [5.026, 7.814, 12.174], [2.629, 6.923, 6.068], [2.504, 1.37, 13.899], [1.363, 6.406, 8.397], [4.659, 3.953, 13.852], [7.486, 5.762, 8.63], [6.693, 7.176, 8.517], [5.198, 10.013, 5.993], [9.243, 0.24, 9.545], [8.448, 8.192, 6.43], [7.899, 4.97, 9.936], [0.904, 4.835, 16.56], [10.499, 6.681, 6.029], [5.989, 3.708, 5.306], [10.105, 7.646, 10.304], [3.718, 3.92, 11.416], [3.377, 1.341, 7.246], [4.111, 8.589, 13.339], [1.363, 6.176, 6.769], [1.106, 6.861, 9.958], [5.959, 2.256, 6.056], [8.39, 3.378, 12.122], [1.162, 3.162, 7.132], [6.44, 9.789, 7.014], [3.825, 6.25, 14.871], [9.86, 6.827, 11.721], [0.372, 0.563, 9.057], [8.837, 1.728, 7.277], [5.156, 6.067, 5.937], [8.263, 9.516, 8.833], [6.666, 4.734, 7.676], [5.213, 7.354, 9.134], [4.935, 5.034, 15.053], [4.788, 8.552, 5.39], [2.166, 3.05, 13.608], [4.826, 5.807, 9.671], [4.737, 2.256, 7.156], [9.386, 0.095, 11.12], [1.644, 3.34, 8.688], [6.424, 5.077, 6.082], [7.734, 4.625, 11.493], [8.487, 5.988, 12.146], [6.495, 7.766, 12.83], [0.643, 5.814, 11.321], [8.926, 6.031, 7.947], [8.643, 1.626, 8.884], [3.774, 10.405, 6.662], [3.675, 3.171, 12.854], [9.988, 5.552, 16.757], [4.245, 7.67, 7.894], [7.83, 5.786, 5.582], [5.162, 8.239, 10.552], [1.404, 4.589, 6.446], [4.274, 8.621, 16.033], [3.509, 7.898, 14.77], [8.938, 6.659, 6.436], [8.978, 0.225, 6.664], [1.516, 1.841, 11.003], [2.813, 1.052, 8.744], [9.928, 7.65, 13.106], [1.527, 1.791, 9.432], [2.276, 7.788, 10.428], [4.722, 5.192, 11.164], [6.151, 4.733, 11.737], [8.029, 9.513, 7.222], [7.979, 6.876, 19.747], [9.578, 1.576, 23.399], [4.33, 9.409, 22.298], [0.832, 7.97, 23.823], [6.079, 1.574, 23.4], [0.893, 3.049, 17.863], [9.578, 6.825, 23.398], [6.158, 1.982, 17.965], [2.58, 8.293, 22.006], [7.828, 9.412, 22.301], [2.58, 6.822, 23.395], [3.083, 1.108, 15.393], [0.826, 5.53, 23.765], [0.829, 4.159, 22.297], [9.617, 5.781, 19.726], [7.824, 5.532, 23.772], [2.54, 0.695, 19.703], [0.792, 9.717, 20.23], [7.83, 2.724, 23.825], [2.579, 9.657, 18.463], [6.08, 3.045, 22.01], [6.407, 5.705, 14.929], [7.831, 7.974, 23.826], [4.329, 7.971, 23.824], [7.828, 4.162, 22.3], [10.077, 6.864, 17.763], [7.787, 6.949, 14.153], [6.052, 0.478, 19.618], [7.764, 9.739, 20.094], [2.58, 3.042, 22.005], [4.327, 2.721, 23.824], [4.272, 8.59, 18.105], [7.824, 0.283, 23.774], [9.567, 0.323, 21.814], [7.815, 1.705, 19.978], [5.517, 7.186, 18.656], [0.832, 2.721, 23.823], [2.575, 0.318, 21.813], [2.421, 5.59, 19.679], [7.96, 4.363, 20.197], [4.452, 9.651, 20.128], [4.539, 3.373, 18.198], [2.601, 4.059, 18.372], [2.718, 7.125, 18.41], [0.136, 2.321, 16.099], [0.83, 9.409, 22.297], [9.578, 8.297, 22.01], [6.075, 0.322, 21.814], [0.826, 0.28, 23.767], [4.329, 4.16, 22.297], [2.576, 5.568, 21.812], [4.252, 1.785, 19.652], [6.283, 4.471, 18.303], [6.08, 6.822, 23.399], [6.073, 5.571, 21.812], [6.28, 5.8, 19.777], [0.718, 4.407, 20.027], [0.753, 6.984, 20.045], [4.33, 0.28, 23.769], [9.23, 1.759, 17.839], [6.08, 8.296, 22.01], [5.879, 9.872, 17.891], [9.567, 5.572, 21.813], [7.772, 3.07, 18.572], [9.5, 0.399, 19.647], [9.579, 3.047, 22.01], [2.58, 1.573, 23.397], [0.942, 8.432, 18.626], [4.329, 5.529, 23.768], [7.818, 8.492, 15.322], [8.716, 0.879, 15.611], [4.355, 4.727, 20.051], [2.483, 1.672, 17.577], [9.291, 5.921, 15.368], [9.514, 1.59, 16.405], [1.306, 0.42, 13.487], [9.291, 4.502, 17.904], [10.377, 9.372, 14.912], [4.581, 4.166, 16.371], [2.228, 0.786, 16.475], [0.761, 1.704, 19.512], [1.371, 9.784, 11.237], [1.914, 7.905, 14.757], [1.35, 5.642, 14.151], [10.101, 1.982, 12.472], [6.267, 10.486, 15.518], [1.333, 10.335, 16.457], [9.786, 9.524, 18.209], [7.778, 8.281, 17.839]]}, "structure_after_r2SCAN": {"cell_angstrom": [10.5, 10.5, 29.0], "elements": "Si O O O O O O Si O Si O O Si O Si Si O O O O O O O Si O Si Si Si O Si O O Si O Si O O O Si Si O O O O O O Si Si O O O O O O Si Si O O O O O Si Si O O O O Si O Si O Si O Hf Hf O Hf Hf Hf O O Hf Hf O O Hf Hf O Hf O O O O O O O Hf O Hf Hf O O O Hf O O O O O O Hf O O Hf O O O Hf O O O Hf O O O Hf O Hf O O O O O O O Hf Hf O Hf Hf O O O O O O B O O Sr O B O Sr O Sr Sr Sr O O Sr", "tags": "00010101010100010110011010101001110000010110100111100011001011001011111012222121222122121121212221111221221122111111122222211221112121211221211111111111111111111", "positions_angstrom": [[4.192, 7.309, 6.296], [10.113, 2.678, 6.972], [5.676, 0.878, 5.174], [4.025, 1.614, 12.752], [7.445, 2.252, 6.68], [4.407, 6.459, 12.119], [2.158, 2.069, 6.451], [5.121, 7.937, 12.073], [2.629, 6.923, 6.068], [2.633, 1.351, 13.669], [1.363, 6.406, 8.397], [4.547, 4.163, 13.672], [7.486, 5.762, 8.63], [6.693, 7.176, 8.517], [5.198, 10.013, 5.993], [9.245, 0.245, 9.541], [8.448, 8.192, 6.43], [7.927, 4.894, 9.882], [1.193, 5.088, 16.054], [10.499, 6.681, 6.029], [5.989, 3.708, 5.306], [10.176, 7.691, 10.19], [3.663, 4.041, 11.296], [3.377, 1.341, 7.246], [4.197, 8.766, 13.166], [1.363, 6.176, 6.769], [1.145, 6.839, 9.936], [5.959, 2.256, 6.056], [8.472, 3.452, 12.18], [1.162, 3.162, 7.132], [6.44, 9.789, 7.014], [4.062, 6.491, 14.763], [9.84, 6.869, 11.574], [0.372, 0.574, 9.04], [8.837, 1.728, 7.277], [5.156, 6.067, 5.937], [8.263, 9.516, 8.833], [6.666, 4.734, 7.676], [5.213, 7.354, 9.134], [5.087, 5.212, 14.81], [4.788, 8.552, 5.39], [2.219, 3.001, 13.444], [4.845, 5.826, 9.646], [4.737, 2.256, 7.156], [9.404, 0.1, 11.115], [1.644, 3.34, 8.688], [6.424, 5.077, 6.082], [7.766, 4.614, 11.447], [8.444, 6.077, 11.978], [6.592, 8.001, 12.715], [0.591, 5.798, 11.24], [8.926, 6.031, 7.947], [8.643, 1.626, 8.884], [3.774, 10.405, 6.662], [3.696, 3.224, 12.692], [10.325, 5.872, 16.386], [4.245, 7.67, 7.894], [7.83, 5.786, 5.582], [5.174, 8.322, 10.467], [1.404, 4.589, 6.446], [4.457, 8.917, 15.777], [3.648, 8.094, 14.621], [8.938, 6.659, 6.436], [8.978, 0.225, 6.664], [1.512, 1.854, 10.99], [2.813, 1.052, 8.744], [9.932, 7.733, 12.926], [1.522, 1.804, 9.421], [2.331, 7.679, 10.515], [4.776, 5.23, 11.13], [6.17, 4.639, 11.656], [8.029, 9.513, 7.222], [8.366, 7.29, 19.369], [9.93, 2.045, 23.035], [4.682, 9.878, 21.934], [1.183, 8.439, 23.458], [6.431, 2.043, 23.036], [1.183, 3.366, 17.339], [9.93, 7.294, 23.034], [6.458, 2.414, 17.753], [2.932, 8.762, 21.642], [8.18, 9.881, 21.937], [2.931, 7.291, 23.031], [3.249, 1.052, 15.136], [1.177, 5.999, 23.401], [1.181, 4.628, 21.932], [10.016, 6.218, 19.366], [8.176, 6.001, 23.407], [2.715, 1.225, 19.37], [1.092, 10.22, 19.85], [8.182, 3.193, 23.461], [3.004, 10.078, 18.35], [6.431, 3.514, 21.646], [6.584, 5.747, 14.574], [8.182, 8.443, 23.462], [4.68, 8.44, 23.46], [8.179, 4.631, 21.935], [10.478, 7.23, 17.298], [7.945, 7.077, 13.944], [6.379, 0.877, 19.254], [8.082, 10.164, 19.73], [2.931, 3.511, 21.64], [4.679, 3.19, 23.46], [4.643, 8.985, 17.862], [8.176, 0.752, 23.41], [9.919, 0.792, 21.45], [8.187, 2.14, 19.635], [5.92, 7.573, 18.268], [1.183, 3.19, 23.459], [2.926, 0.787, 21.449], [2.746, 5.995, 19.302], [8.314, 4.794, 19.834], [4.972, 9.956, 19.806], [4.895, 3.786, 17.99], [2.867, 4.35, 18.054], [3.089, 7.525, 18.045], [0.472, 2.433, 15.648], [1.181, 9.878, 21.933], [9.929, 8.766, 21.646], [6.426, 0.791, 21.45], [1.177, 0.749, 23.402], [4.681, 4.629, 21.933], [2.927, 6.037, 21.448], [4.5, 2.158, 19.322], [6.658, 4.898, 17.928], [6.431, 7.292, 23.034], [6.425, 6.04, 21.448], [6.68, 6.215, 19.412], [1.081, 4.888, 19.786], [1.106, 7.444, 19.616], [4.681, 0.749, 23.405], [9.42, 2.084, 17.329], [6.432, 8.764, 21.646], [6.182, 10.296, 17.47], [9.918, 6.041, 21.449], [8.12, 3.471, 18.214], [9.795, 0.813, 19.283], [9.93, 3.516, 21.646], [2.931, 2.042, 23.033], [1.322, 8.934, 18.181], [4.68, 5.998, 23.404], [7.99, 8.647, 15.079], [9.069, 1.039, 15.12], [4.701, 5.163, 19.686], [2.594, 1.828, 17.217], [9.419, 6.088, 15.104], [9.785, 1.793, 15.954], [1.472, 0.345, 13.305], [9.755, 4.824, 17.601], [10.538, 9.387, 14.74], [4.822, 4.34, 16.125], [2.439, 0.807, 16.248], [0.936, 2.232, 19.115], [1.414, 9.78, 11.079], [2.06, 7.996, 14.554], [1.746, 5.769, 13.668], [10.113, 1.952, 12.585], [6.352, 10.439, 14.904], [1.649, 10.234, 16.353], [10.078, 9.917, 17.872], [8.084, 8.724, 17.527]]}, "run_times": ["melt and quench of 2 cells with the learned potential PET-MAD, 64 runs (161 atoms): 2,542 to 6,473 s each on 4 vCPUs (AMD EPYC, Intel Xeon).", "r²SCAN relaxation, 127 runs (161 atoms): 115 to 875 s each on 16 vCPUs (AMD EPYC, Intel Xeon).", "HSE06 single point, 4 runs (161 atoms): 391 to 465 s each on 16 vCPUs (AMD EPYC)."]}